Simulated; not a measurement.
{"formula": "HfGeO4", "space_group": "I4_1/a", "property": "lattice thermal conductivity", "of": {"temperature_K": 600}, "method": {"name": "the phonons' Boltzmann equation with three-phonon, four-phonon and isotope scattering, and wave-like tunnelling between branches, on forces from r²SCAN", "program": "Our DFT code, phono3py 4.13 and FourPhonon 1.3, with our own scripts for the force constants", "known_error": "In our test of r²SCAN near 300 K on 44 crystals that are bonded in three dimensions, it lay typically 13% above single crystals' measured values and 50% above polycrystals', and one in ten was off by a factor of 2."}, "notes": ["The conductivity is a mean over directions, for the perfect lattice as it is at 0 K, whether or not that survives to this temperature.", "The force constants were fitted to the forces in 118 randomly displaced supercells, with Born charges found by perturbation theory in our DFT code with r²SCAN.", "The strongest bonds set the cubic forces' share, which says little of a loosely held atom.", "The carriers' medians are weighted by the heat that each mode carries, and that of the free path needn't be the product of the other two. These medians follow whichever modes still carry the heat, so more scattering can raise them.", "Branches are counted from the lowest at each wavevector.", "The phonons' mesh has 810 wavevectors, and a listed mode's share of the heat is that of all its equivalent wavevectors together. The modes nearest Γ also stand for the longer waves that the mesh misses, so their shares, and those of the lowest frequencies, depend on the mesh.", "Tunnelling between branches is in the conductivity, and is left out of the shares of the heat and of the medians. Tunnelling isn't calculated again for any figure in grains, with one isotope or without four-phonon scattering.", "The grains' walls are taken to scatter every phonon.", "Wavevectors q are in the reciprocal axes of the conventional cell.", "The values leave out spin–orbit coupling.", "The remaining notes are on the crystal's structure and ground state.", "The gap in r²SCAN is typically 20 to 30% too narrow, by our tests."], "values": {"conductivity_W_per_m_K": 6.2, "conductivity_by_axis_W_per_m_K": {"a": 6.8, "b": 6.8, "c": 5.1}, "isotopically_pure_conductivity_W_per_m_K": 6.3, "conductivity_in_100_nm_grains_W_per_m_K": 4.6, "lattice_thermal_diffusivity_mm2_per_s": 1.7, "isochoric_heat_capacity_MJ_per_m3_K": 3.63, "heat_carriers": {"median_free_path_nm": 25, "median_speed_km_per_s": 3.2, "median_lifetime_ps": 6.2, "percent_of_heat_capacity_that_carries_half_the_heat": 0.8}, "frequency_below_which_heat_is_carried_cm-1": {"50%": 76, "90%": 319}, "percent_of_heat_by_frequency_cm-1": {"0 to 50": 22, "50 to 100": 41, "100 to 150": 11, "150 to 200": 7, "200 to 250": 5, "250 to 300": 3, "300 to 350": 3, "350 to 400": 2, "400 to 450": 1, "450 to 500": 1, "over 500": 4}, "percent_of_heat_by_branch": {"1": 19, "2": 26, "3": 26, "4": 2, "5": 2, "6": 4, "7 to 36": 21}, "modes_that_carry_the_most_heat": [{"branch": 3, "at": "q = (1/9, 0, 0)", "equivalent_wavevectors": 4, "frequency_cm-1": 55, "speed_km_per_s": 7.0, "lifetime_ps": 30, "percent_of_heat": 8.7}, {"branch": 3, "at": "q = (1/9, 0, 1/5)", "equivalent_wavevectors": 8, "frequency_cm-1": 64, "speed_km_per_s": 6.2, "lifetime_ps": 11, "percent_of_heat": 3.9}, {"branch": 2, "at": "q = (1/9, 0, 1/5)", "equivalent_wavevectors": 8, "frequency_cm-1": 37, "speed_km_per_s": 3.7, "lifetime_ps": 26, "percent_of_heat": 3.3}, {"branch": 2, "at": "q = (1/9, 0, 0)", "equivalent_wavevectors": 4, "frequency_cm-1": 27, "speed_km_per_s": 3.8, "lifetime_ps": 38, "percent_of_heat": 3.1}, {"branch": 1, "at": "q = (1/9, 0, 1/5)", "equivalent_wavevectors": 8, "frequency_cm-1": 33, "speed_km_per_s": 3.4, "lifetime_ps": 21, "percent_of_heat": 2.2}, {"branch": 2, "at": "q = (1/9, 1/9, 0)", "equivalent_wavevectors": 4, "frequency_cm-1": 41, "speed_km_per_s": 3.8, "lifetime_ps": 31, "percent_of_heat": 2.1}, {"branch": 3, "at": "q = (0, 0, 1/5)", "equivalent_wavevectors": 2, "frequency_cm-1": 40, "speed_km_per_s": 6.2, "lifetime_ps": 24, "percent_of_heat": 2.1}, {"branch": 3, "at": "q = (1/9, 1/9, 0)", "equivalent_wavevectors": 4, "frequency_cm-1": 73, "speed_km_per_s": 6.2, "lifetime_ps": 11, "percent_of_heat": 2.1}], "heat_capacity_weighted_anharmonic_linewidth_percent_of_frequency": 2.4, "cubic_forces_at_classical_thermal_displacements_percent_of_harmonic": 17, "four_phonon_percent_of_heat_carrying_phonons_scattering": 4, "tunnelling_percent_of_conductivity": 9}, "structure": {"origin_choice": 2, "cell": {"a": 4.854, "c": 10.52}, "sites": [["Hf", "4a", 0, 0.25, 0.125], ["Ge", "4b", 0, 0.25, 0.625], ["O", "16f", 0.1725, 0.0182, 0.2933]], "relaxed_in": "r²SCAN", "starting_structure": "a measured one from the Crystallography Open Database"}, "ground_state": {"method": "r²SCAN", "program": "our DFT code", "energy_above_hull_meV_per_atom": 0, "magnetic_order": "none"}, "notes_on_the_results": {"notes": ["The conductivity would be 4% higher without four-phonon scattering, and unchanged in the relaxation-time approximation.", "Our own correction for the longest sound waves, which phono3py's mesh samples poorly, gives 13% of the conductivity.", "A separate calculation of its harmonic spectrum, by frozen waves, found no imaginary mode at its own wavevectors.", "The remaining notes are on the crystal's structure and ground state.", "An estimate puts this formula's other structure higher. It rests on a stored DFT result in VASP's r²SCAN+D4, shifted by a fit to the scale of our DFT code's r²SCAN. Only the shift depends on a structure that a learned potential relaxed."]}, "run_times": {"this_property": ["Drawing of randomly displaced supercells: 1 s on 4 vCPUs (AMD EPYC).", "Our DFT code, r²SCAN single point, 38 runs: from 9 s to 27 s (both of those: 60 atoms, 2×2×2 k-mesh) on 16 vCPUs, summing to 10 min.", "Our DFT code, r²SCAN single point, 84 runs: from 7 s (36 atoms, 2×2×2 k-mesh) to 69 s (60 atoms, 6 k-points) on 4 vCPUs, summing to 36 min.", "Our DFT code, r²SCAN DFPT permittivity and Born charges with their ground state (12 atoms, 75 k-points, 144-point k-mesh for the field's response in a reduced basis): 1.8 min on 16 vCPUs (Intel Xeon).", "phono3py and FourPhonon, phonon Boltzmann transport with three-phonon scattering and randomly sampled four-phonon processes, after a fit of force constants to given forces (12 atoms, 810 three-phonon q-points): 3.4 min on 16 vCPUs (Intel Xeon).", "Together these used 6.5 vCPU-hours."]}}